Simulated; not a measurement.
{"formula": "RbTlAg2Cl4", "space_group": "I222", "property": "refractive index and optical absorption", "method": {"name": "r²SCAN+rVV10 by independent particles, moved to HSE06's gap, without excitons, local fields, phonons or spin–orbit coupling", "program": "dft", "known_error": "In our tests on 54 crystals with direct gaps over 1.2 eV, it missed the refractive index measured below the gap by 3% on average, while Abbe numbers were about a quarter too high, and absorption near the edge was often only half the measured."}, "notes": ["If p, d or f levels of Tl form a band edge, spin–orbit coupling mixes them, which can brighten a weak or forbidden transition, though not one that parity forbids.", "The onsets share the error of HSE06's gap. In our tests on 80 compounds of Cu or Ag, HSE06 missed the measured gap by 0.35 eV on average, and was usually too narrow.", "In our tests on five halides of Tl or Pb, HSE06's gap with the coupling was 0.4 to 1.0 eV narrower than the measured one.", "Coordinates of k are in the reciprocal axes of the conventional cell.", "The remaining notes are on the crystal's structure and ground state.", "r²SCAN+rVV10 puts Cu's and Ag's filled d levels too high, so such a compound's gap is typically 1 to 2 eV too narrow, and can close."], "caution": "Some of these results are doubtful; see the notes after them.", "structure": {"cell": {"a": 7.51, "b": 7.612, "c": 7.687}, "sites": [["Rb", "2a", 0, 0, 0], ["Tl", "2c", 0, 0, 0.5], ["Ag", "4j", 0, 0.5, 0.1975], ["Cl", "8k", 0.2255, 0.2793, 0.7694]], "relaxed_in": "r²SCAN+rVV10", "starting_structure": "a calculated one from the Alexandria database"}, "values": {"refractive_index_at_long_wavelengths": 1.94, "electronic_permittivity": 3.75, "refractive_index_at_589_nm": 2.0, "refractive_index_at_589_nm_by_polarisation": {"along a": 2.02, "along b": 2.02, "along c": 1.95}, "birefringence_at_long_wavelengths": 0.072, "birefringence_at_589_nm": 0.074, "abbe_number": 21, "onset_of_direct_absorption_at_1_per_μm_eV": 3.64, "onset_above_band_gap_eV": 0.68, "onset_of_direct_absorption_at_10_per_μm_eV": 4.49, "direct_absorption_at_589_nm_per_μm": 0, "efficiency_of_an_ideal_solar_cell_0.5_μm_thick_by_direct_absorption_percent": 0.6}, "ground_state": {"method": "r²SCAN+rVV10", "program": "dft", "energy_above_hull_meV_per_atom": 39, "magnetic_order": "none"}, "notes_on_the_results": {"notes": ["Every transition is moved up by 0.89 eV, which makes the least direct gap 3.62 eV, as in HSE06. The band gap in HSE06 is 2.96 eV, and without phonons nothing is absorbed between the two.", "The transition across r²SCAN+rVV10's least direct gap, at a point near k = (0, 0, 0.25), is weak: its Kane energy 2|p|²/m is 0.22 eV, as a mean over polarisations (0.00 along a, 0.00 along b and 0.67 along c). The first transition at that point whose mean Kane energy is 1 eV or more lies 1.95 eV higher.", "The polarisations' onsets lie close together: their spread, from where one reaches 1 per μm to where all do, is 0.04 eV.", "Up to 11 eV, the mean ε₂, smoothed by 0.1 eV, has peaks of 4.1 at 5.9 eV and 4.3 at 7.5 eV.", "Sunlight (AM1.5G) offers 2.1 mA/cm² above the band gap of 2.96 eV, of which a film 500 nm thick on a mirror, with no reflection at its front, absorbs 0.2 by direct transitions. With only the radiative loss of a perfect absorber with that gap, a film's efficiency would be 0.6%. With so indirect a gap a real film also absorbs with a phonon's help, as silicon does, and could be far more efficient.", "Spin–orbit coupling, which is left out, narrows the least direct gap by 0.15 eV, and may move the onsets by as much."]}, "run_times": {"this_property": ["HSE06 single point with band energies (8 atoms, 45 k-points, bands at 2 k-points): 10 s on 16 vCPUs (AMD EPYC).", "r²SCAN+rVV10 single point with independent-particle optics (8 atoms, 72 k-points, 36-point k-mesh for the optics, 84 bands, k·p interpolation between the k-points): 58 s on 4 vCPUs (Intel Xeon).", "r²SCAN+rVV10 single point with independent-particle optics (8 atoms, 72 k-points, 1 k-point for the optics, 18 empty bands): 33 s on 4 vCPUs (Intel Xeon).", "Together these used 8.7 vCPU-minutes."]}}